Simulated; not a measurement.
{"formula": "BaZnF6", "space_group": "R-3m", "property": "orbital make-up of the electronic states", "method": {"name": "r²SCAN, with Löwdin's projections of the states", "program": "our DFT code", "known_error": "In our tests on 61 crystals, our DFT code and VASP agreed within 0.05 eV on a centre and 1 point on a share nine times in ten, but another choice of orbitals often changes a share by 10 to 60% of itself, and typically moves a centre by 0.1 eV, or by 0.3 for an early metal's d and 0.7 for a metal's p."}, "notes": ["Our DFT code projects the states on free atoms' orbitals, made orthogonal by Löwdin's method, and our own script averages over energy, so counts and shares are approximate.", "A shell's centre is the mean energy of the middle 80% of its filled states, over all its element's atoms, and its marks are the means around their 10% and 90% points. Its count includes its share of the bonds, so a formally empty shell has one too.", "What a shell has below the lowest energy that is counted, as in the 2s bands of N, O and F, is left out, so its count can be short.", "In our tests against measurement (in arXiv:1505.05245 and arXiv:2007.11150), r²SCAN put the d states of Zn and Cd 1.6 to 3.2 eV too high.", "Energies are from the valence-band top, and states are counted down to −12 eV, or −17 for Ba 5p and Zn 3d. A shell may have gaps between its marks, so its centre is a mean and needn't be a level. Weight in a distant band can pull a mark far out, and the centre too.", "The shares of the highest filled and the lowest empty state are means over any states that are degenerate with them. Those within 0.3 eV can differ, since a flatter band nearby can outweigh that state.", "The rest of the states lies in shells that aren't named, such as most elements' outer s, or in no orbital, as between the atoms. Most metals' empty p shells aren't projected on, so their neighbours' counts and shares take in part of that weight.", "The empty d shell of Ba is projected on for the shares, and not for the counts.", "The d shell of Ba is wide enough to take in part of the neighbours' states, so its weight in the filled states can be too high.", "These states are calculated without spin–orbit coupling, which would split Ba 5p.", "The remaining notes are on the crystal's structure and ground state.", "r²SCAN can choose the wrong magnetic order, or give one to a crystal that really has none."], "caution": "The crystal's structure or ground state is in some doubt; see the notes after the results.", "values": {"filled_shells": {"Ba 5p": {"electrons_per_atom": 6.0, "centre_eV": -8.43, "lower_mark_eV": -8.5, "upper_mark_eV": -7.1}, "Zn 3d": {"electrons_per_atom": 9.5, "centre_eV": -5.73, "lower_mark_eV": -6.6, "upper_mark_eV": -3.7}, "F 2p": {"electrons_per_atom": 5.6, "centre_eV": -1.55, "lower_mark_eV": -4.0, "upper_mark_eV": -0.5}}, "shares_within_0.3_eV_of_the_valence_band_top_percent": {"F 2p": 99}, "shares_within_0.3_eV_of_the_conduction_band_bottom_percent": {"F 2p": 78, "Zn 3d": 19, "Ba 5d": 1, "the rest": 2}, "shares_of_the_highest_filled_state_percent": {"F 2p": 100}, "shares_of_the_lowest_empty_state_percent": {"F 2p": 76, "Zn 3d": 20, "Ba 5d": 2, "the rest": 2}}, "structure": {"cell": {"a": 7.42, "c": 7.068}, "sites": [["Ba", "3a", 0, 0, 0], ["Zn", "3b", 0, 0, 0.5], ["F", "18h", 0.1158, 0.8842, 0.661]], "relaxed_in": "r²SCAN", "starting_structure": "a calculated one from the Alexandria database"}, "ground_state": {"method": "r²SCAN", "program": "our DFT code", "energy_above_hull_meV_per_atom": 75, "magnetic_order": "antiferromagnetic"}, "notes_on_the_results": {"notes": ["The highest energy at which Ba 5p holds most of the states is −8.31 eV, and the next band begins 1.55 eV above that.", "The remaining notes are on the crystal's structure and ground state.", "In r²SCAN, a gap as narrow as this crystal's is often half the real one, or less."]}, "run_times": {"this_property": ["Our DFT code, r²SCAN single point with density of states, 2 runs (32 atoms, 5×5×5 k-mesh, 10×10×10 k-mesh for the density of states, spin-polarised): 73 to 74 s each on 16 vCPUs (AMD EPYC).", "Of these, the runs added for the analysis of the shells (methods run: r²SCAN) used 19 vCPU-minutes.", "Of these, the runs added for the analysis of the band edges (methods run: r²SCAN) used 20 vCPU-minutes.", "A calculation may also rest on runs that weren't added for it."]}}